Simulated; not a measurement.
{"formula": "Rb3K2OsO6", "space_group": "C2/m", "property": "effective masses", "method": {"name": "r²SCAN without spin–orbit coupling or phonons, as the bare bands' conductivity masses, averaged over each edge's carriers at 300 K", "program": "The DFT code and BoltzTraP2 26.3.1"}, "notes": ["A carrier's mass is the harmonic mean over directions.", "The distance to the next band is the least at one k-point, among the states within 0.1 eV of the edge.", "The masses are averaged over magnetic domains.", "A density-of-states mass is that of one band with both spins which would hold as many carriers.", "Spin–orbit coupling on its heavy atoms can change the masses markedly.", "The moments are held in their order, which a real crystal may have lost at 300 K. Another order, even of nearly the same energy, can halve or double a heavy mass.", "Coordinates of k are in the reciprocal axes of the conventional cell.", "The remaining notes are on the crystal's structure and ground state.", "The magnetic orders were compared without spin–orbit coupling, which is strong on Os, and can change which is lowest.", "r²SCAN can choose the wrong magnetic order, or give one to a crystal that really has none."], "caution": "Some of these results are doubtful; see the notes after them.", "values": {"electron_mass_mₑ": 3.2, "electron_masses_by_direction_mₑ": {"at 2° from [101]": 1.5, "along b": 6.3, "at 2° from [10−1]": 9.0}, "electron_density_of_states_mass_mₑ": 4.3, "effective_density_of_conduction_states_at_300_K_per_cm3": 2.2e+20, "conduction_bottom_at": "near k = (0.26, 0.78, −0.24)", "distance_to_the_next_conduction_band_of_its_spin_eV": 0.05, "distance_to_the_conduction_bottom_of_the_other_spin_eV": 0.21, "hole_mass_mₑ": 10, "hole_masses_by_direction_mₑ": {"at 12° from [101]": 6.1, "at 12° from [10−1]": 12, "along b": 19}, "hole_density_of_states_mass_mₑ": 9.7, "effective_density_of_valence_states_at_300_K_per_cm3": 7.6e+20, "valence_top_at": "zone-boundary point k = (0.5, 0.5, 0)", "distance_to_the_next_valence_band_of_its_spin_eV": 1.68, "distance_to_the_valence_top_of_the_other_spin_eV": 1.45}, "structure": {"cell": {"a": 6.408, "b": 10.975, "c": 6.424, "beta": 109.59}, "sites": [["Rb", "2a", 0, 0, 0], ["Rb", "4g", 0, 0.3285, 0], ["K", "4h", 0, 0.1656, 0.5], ["Os", "2d", 0, 0.5, 0.5], ["O", "4i", 0.3177, 0, 0.6857], ["O", "8j", 0.1828, 0.3777, 0.6803]], "relaxed_in": "r²SCAN", "starting_structure": "a calculated one from the Alexandria database"}, "ground_state": {"method": "r²SCAN", "program": "dft", "energy_above_hull_meV_per_atom": 0, "magnetic_order": "ferromagnetic", "kind_of_order_is_decided_in_this_method": false}, "notes_on_the_results": {"notes": ["HSE06 puts the conduction bottom at zone-boundary point k = (0, 1, 0), so the electrons' masses may differ from these.", "The gap of these bands, 0.15 eV, is well under HSE06's, 1.35, but HSE06 can overstate the gaps of such compounds, so either may be the nearer.", "The real crystal may be a metal, without these band edges.", "The remaining notes are on the crystal's structure and ground state.", "The magnetic order is undecided, since an order that lay near or below parallel spins in rougher runs has no final run on this structure.", "A distortion to a lower symmetry strains the crystal by up to 0.5% and shifts atoms by up to 0.04 Å, which is averaged out in the structure that is given.", "Without a U, the gap in r²SCAN of a compound with moments on an open d shell can be several times too narrow."], "on_the_method": {"known_error": "We have no test on magnets or on bands as narrow as its electrons' and holes', whose masses depend strongly on the functional, and whose real carriers often hop as small polarons."}}, "run_times": {"this_property": ["r²SCAN single point with band energies, 6 runs (12 atoms, 210 k-points, spin-polarised): from 29 s (bands at 2 k-points) to 71 s (bands at 297 k-points) on 16 vCPUs (Intel Xeon), summing to 4.3 min.", "BoltzTraP2, band interpolation and Boltzmann transport (12 atoms, 5 bands, 674 irreducible k-points): 12 s on 4 vCPUs (AMD EPYC).", "Together these used 70 vCPU-minutes."]}}